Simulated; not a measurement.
{"formula": "Mg2GeSe4", "space_group": "Pnma", "property": "relaxed structure and ground state", "method": {"name": "r²SCAN", "program": "VASP 6.6.1", "in_general": "The crystal is relaxed with density functional theory in VASP, a plane-wave PAW code, using r²SCAN, a meta-GGA functional, with spin. DFT starts from a learned potential's guess (PET-MAD or PET-OMat) where that lies near the starting structure, and from the starting structure too where the guess goes far. A few collinear magnetic orders are tried wherever a moment survives, and the relaxation keeps the starting symmetry unless such an order lowers it. All this is at 0 K, for perfectly ordered crystals, without zero-point energy, spin–orbit coupling, a Hubbard U or long-range dispersion forces. VASP gives the energies, forces and stresses, and our own optimiser moves the atoms and the cell, with the stress corrected for the finite cutoff."}, "structure": {"cell": {"a": 13.49, "b": 7.844, "c": 6.335}, "sites": [["Mg", "4a", 0, 0, 0], ["Mg", "4c", 0.2312, 0.25, 0.4972], ["Ge", "4c", 0.4117, 0.25, 0.9112], ["Se", "4c", 0.0711, 0.25, 0.7483], ["Se", "4c", 0.4073, 0.25, 0.2795], ["Se", "8d", 0.1681, 0.5153, 0.2456]], "relaxed_in": "r²SCAN", "starting_structure": "a calculated one from the Materials Project", "before_relaxation": {"space_group": "Pnma", "cell": {"a": 13.5, "b": 7.854, "c": 6.338}, "sites": [["Mg", "4a", 0, 0, 0], ["Mg", "4c", 0.2308, 0.25, 0.4973], ["Ge", "4c", 0.4114, 0.25, 0.9104], ["Se", "4c", 0.0708, 0.25, 0.7481], ["Se", "4c", 0.4071, 0.25, 0.2784], ["Se", "8d", 0.1681, 0.5156, 0.245]]}}, "values": {"volume_Å3_per_atom": 23.94, "density_g_per_cm3": 4.33, "formation_energy_eV_per_atom": -0.992, "cohesive_energy_eV_per_atom": 3.48, "band_gap_eV": 1.85, "least_direct_gap_eV": 2.0, "magnetic_order": "none"}, "notes_on_the_results": {"notes": ["Relaxed Mg₂GeSe₄: space group Pnma, 28 atoms in the primitive cell, 23.94 Å³ per atom, 4.33 g/cm³", "Neighbours: Mg1 has 6 Se (2 at 2.70, 2 at 2.71 and 2 at 2.75 Å) [MgSe₆ octahedron, angles 83 to 97°]. Mg2 has 6 Se at 2.68 to 2.78 Å [MgSe₆ octahedron, angles 82 to 98°]. Ge has 4 Se (1 at 2.33 and 3 at 2.38 Å) [GeSe₄ tetrahedron, angles 102 to 117°]. Se1 has 1 Ge at 2.38 Å and 3 Mg (1 at 2.68 and 2 at 2.70 Å). Se2 has 1 Ge at 2.33 Å and 3 Mg (2 at 2.71 and 1 at 2.75 Å). Se3 has 1 Ge at 2.38 Å and 3 Mg (1 at 2.75, 1 at 2.76 and 1 at 2.78 Å). The shortest Mg–Ge distance is 3.47 Å and Mg–Mg 3.92 Å.", "Formation energy: −0.992 eV per atom, from hcp Mg (space group P6_3/mmc), Ge (space group Fd-3m) and trigonal Se (space group P3_121).", "Magnetism: no moments survive from a start with parallel spins.", "Band gap (r²SCAN): 1.85 eV, indirect, from Γ to a point near k = (0, 0, 0.33). The least direct gap is 2.00 eV, at a point near k = (0, 0, 0.3). Here k is in the reciprocal axes of the conventional cell."]}, "run_times": {"this_calculation": ["The learned potential PET-MAD, first guess at the structure, which DFT may not use (28 atoms): 11 s on 4 vCPUs (Intel Xeon).", "VASP, r²SCAN single point (28 atoms, 8 k-points, spin-polarised, light settings): 6.5 min on 4 vCPUs (AMD EPYC).", "VASP, r²SCAN single point (28 atoms, 36 k-points): 3.6 min on 16 vCPUs (Intel Xeon).", "The learned potential PET-OMat, finite-difference Hessian to precondition DFT's relaxation (28 atoms): 13 s on 4 vCPUs (Intel Xeon).", "VASP, r²SCAN relaxation (28 atoms, 8 k-points, 3 steps): 4.5 min on 16 vCPUs (AMD EPYC).", "VASP, r²SCAN single point with band energies (28 atoms, 18 k-points, bands at 60 k-points): 15 min on 16 vCPUs (AMD EPYC).", "Together these used 6.8 vCPU-hours."]}}